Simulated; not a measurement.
{"formula": "Cu3(AsO4)2", "space_group": "P-1", "property": "surface energy and band edges", "of": {"face": "(0 1 1)", "termination": "Cu, with O at 0.77 Å beneath it as cut"}, "method": {"name": "r²SCAN on a slab, with HSE06 for the band edges that are marked so", "program": "dft", "known_error": "Magnets with a gap are untested, and on ten faces of other crystals ionisation energies were on average 0.8 eV too low in r²SCAN and 0.4 eV off in HSE06, and up to 1.7 and 1.1 too low."}, "notes": ["The slab was started in the crystal's magnetic order, and no other was tried at the face.", "The band edges are the crystal's own, and leave out the face's states in the gap.", "The moments are sizes, for each element's outermost atoms, however deep those lie. Each is within a sphere whose radius is about 0.4 of its atom's shortest bond, so a change in that bond at the face changes the value by that alone.", "The cut breaks 11.8 Cu–O (1.94 to 1.97 Å) bonds per nm², for the two new faces together.", "The slab's atoms weren't shaken in DFT, so any distortion that orders the orbitals at the face may have been missed. In our tests with a U on six faces whose ions have a choice of orbitals, shaking lowered two surface energies, by 12 and 23%.", "The slab is bare and stoichiometric. A learned potential (PET-OMat) chose its cut and starting positions, from which r²SCAN relaxed it, with its middle held. A reconstruction may have been missed.", "The remaining notes are on the crystal's structure and ground state.", "r²SCAN can choose the wrong magnetic order, or give one to a crystal that really has none."], "caution": "The crystal's structure or ground state is in some doubt; see the notes after the results.", "structure": {"cell": {"a": 5.038, "b": 5.499, "c": 6.344, "alpha": 71.34, "beta": 86.68, "gamma": 68.29}, "sites": [["Cu", "1a", 0, 0, 0], ["Cu", "2i", 0.2623, 0.1997, 0.3288], ["As", "2i", 0.3616, 0.346, 0.7825], ["O", "2i", 0.1426, 0.6635, 0.6392], ["O", "2i", 0.2157, 0.2127, 0.0236], ["O", "2i", 0.315, 0.6551, 0.1607], ["O", "2i", 0.3789, 0.1232, 0.6379]], "relaxed_in": "r²SCAN", "starting_structure": "a calculated one from the Materials Project", "slab": {"atoms": 130, "thickness_A": 22.7, "surface_cell": {"a": 7.53, "b": 9.5, "gamma": 71.4}}}, "values": {"surface_energy_J_per_m2": 0.69, "ionisation_energy_eV": 6.88, "electron_affinity_eV": 5.46, "ionisation_energy_hse06_eV": 8.05, "electron_affinity_hse06_eV": 4.09, "gap_at_face_eV": 0.81, "empty_surface_states_below_conduction_bottom_eV": 0.62, "tensile_surface_stress_averaged_over_directions_N_per_m": -0.7, "outer_atoms_move_out_from_slab_middle_A": {"Cu": -0.84}, "moment_within_spheres_of_topmost_atoms_μB": {"Cu": 0.6}, "their_moment_within_spheres_in_the_crystal_μB": {"Cu": 0.69}}, "ground_state": {"method": "r²SCAN", "program": "dft", "energy_above_hull_meV_per_atom": 0, "magnetic_order": "antiferromagnetic"}, "notes_on_the_results": {"notes": ["The remaining notes are on the crystal's structure and ground state.", "Without a U, the gap in r²SCAN of a compound with moments on an open d shell can be several times too narrow."]}, "run_times": {"this_property": ["The learned potential PET-OMat, first guess at the structure, which DFT may not use (26 atoms): 8 s on 4 vCPUs (Intel Xeon).", "The learned potential PET-OMat, screening and relaxations of candidate slabs, 4 runs: from 2.0 min (at most 96 atoms, 1 face) to 5.2 min (at most 96 atoms, 9 faces) on 16 vCPUs, summing to 15 min.", "r²SCAN relaxation in a fixed cell, 6 runs (spin-polarised, cell with vacuum): from 34 s (52 atoms, 6 k-points, 5 steps) to 12 min (130 atoms, 12 k-points, 8 steps) on 16 vCPUs (AMD EPYC), summing to 22 min.", "r²SCAN single point, 14 runs (spin-polarised): from 13 s (26 atoms, 60 k-points) to 7.5 min (130 atoms, 15 k-points, cell with vacuum) on 16 vCPUs (AMD EPYC), summing to 24 min.", "r²SCAN single point with band energies, 4 runs (spin-polarised): from 10 s (26 atoms, 24 k-points, bands at 1 k-point) to 12 min (130 atoms, 15 k-points, bands at 17 k-points, cell with vacuum) on 16 vCPUs (AMD EPYC), summing to 22 min.", "HSE06 single point with band energies (26 atoms, 24 k-points, bands at 2 k-points, spin-polarised): 71 s on 16 vCPUs (AMD EPYC).", "HSE06 single point (52 atoms, 6 k-points, spin-polarised, cell with vacuum): 56 min on 16 vCPUs (AMD EPYC).", "HSE06 single point, 2 runs (78 atoms, 6 k-points, spin-polarised, cell with vacuum): 1.7 h each on 32 vCPUs (AMD EPYC).", "Together these used 145 vCPU-hours.", "These runs were for 4 cuts of its faces together."]}}